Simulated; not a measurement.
{"formula": "C5H9O4PS", "space_group": "Pna2_1", "property": "relaxed structure and formation energy", "method": {"name": "r²SCAN+rVV10", "program": "dft", "known_error": "On molecular and organic crystals with hydrogen in our tests, none with a Hubbard U, it put 14 formation energies 0.1 eV per atom below their measured enthalpies, and made volumes 5% too small, on average. Its competing phases and elements may have used any of our builds. Put on one zero, their energies agreed within 0.13 meV per atom in nine of ten, but about one magnetic run in fifty ended in another state."}, "notes": ["The hull is built from a list of measured and predicted phases of these elements, in the same method. Most of those were relaxed by a learned potential and then loosely by DFT, which in a few left the potential's cell as it was.", "The formation energy leaves out zero-point energy, which matters with so much hydrogen.", "The cohesive energy is relative to free atoms, and not to free molecules.", "An organic compound can lie far above the hull and still keep, since its bonds change only over high barriers.", "The groups are judged by their atoms' distances, and leave out bonds to metals.", "A label such as C1 counts that element's sites, in the structure's order.", "Our list of phases has no other structure of this formula, so none was compared.", "In a crystal of molecules, the gap in r²SCAN+rVV10 was typically 35 to 45% narrower than by G₀W₀ in our tests."], "values": {"formation_energy_eV_per_atom": -0.548, "energy_above_hull_meV_per_atom": 205, "cohesive_energy_eV_per_atom": 4.43, "band_gap_eV": 5.85, "gap_is_direct": false, "least_direct_gap_eV": 5.88, "density_g_per_cm3": 1.75, "volume_Å3_per_atom": 9.31, "magnetic_order": "none", "covalent_groups_of_non_metals_per_formula_unit": {"C5H9O4PS": 1}, "dimensions_of_bonding": 0, "is_polar": true, "nearest_neighbours_Å": {"H–O": 0.97, "C–H": 1.09, "C–O": 1.42, "C–C": 1.53, "P–O": 1.58, "P–S": 1.91}, "neighbours": {"C1, C2, C4 and C5": "2 H at 1.09 Å (108 to 110° apart), 1 O at 1.42 to 1.47 Å and 1 C at 1.53 to 1.54 Å (O–C–C 110 to 113°)", "C3": "4 C (3 at 1.53 and 1 at 1.54 Å)", "H1, H2, H3, H4, H5, H7, H8 and H9": "1 C at 1.09 Å", "H6": "1 O at 0.97 Å, facing 1 O at 1.91 Å (O–H···O 148°)", "P": "3 O (1 at 1.58, 1 at 1.59 and 1 at 1.60 Å) and 1 S at 1.91 Å", "O1": "1 H at 0.97 Å and 1 C at 1.42 Å", "O2, O3 and O4": "1 C at 1.47 Å and 1 P at 1.58 to 1.60 Å (C–O–P 114°)", "S": "1 P at 1.91 Å"}, "lowest_mixture_of_other_formulas": [{"formula": "H3PO4", "space_group": "P2_1/c", "share_of_atoms": 0.4, "formation_energy_eV_per_atom": -1.641, "structure_is_from": "the Materials Project"}, {"formula": "CH4", "space_group": "I-43m", "share_of_atoms": 0.375, "formation_energy_eV_per_atom": -0.258, "structure_is_from": "the Materials Project"}, {"formula": "C", "share_of_atoms": 0.175}, {"formula": "S", "share_of_atoms": 0.05}], "energy_above_that_mixture_meV_per_atom": 205}, "measured": ["Measured at 292 K: a = 11.571 Å, b = 9.724 Å and c = 7.112 Å (Yang et al., Acta Crystallographica E, 2009; COD 2220602). The relaxed volume is 6.9% smaller. In the measured cell, the relaxed fractional coordinates put every atom but H within 0.12 Å of its measured place, and every H within 0.37 Å. A measured place of H is often rough, above all where it was found with X-rays, which hardly see H and put it too near the atom that it is bonded to.", "Measured: volume 10.00 Å³/atom (292 K, diffraction)."], "structure": {"cell": {"a": 11.239, "b": 9.426, "c": 7.029}, "sites": [["C", "4a", 0.0694, 0.1514, 0], ["C", "4a", 0.1139, 0.1807, 0.343], ["C", "4a", 0.1659, 0.1328, 0.1529], ["C", "4a", 0.2023, 0.9769, 0.1645], ["C", "4a", 0.2237, 0.7224, 0.6123], ["H", "4a", -0.0125, 0.1042, 0.056], ["H", "4a", 0.0383, 0.1154, 0.3849], ["H", "4a", 0.0531, 0.2645, 0.976], ["H", "4a", 0.0875, 0.2918, 0.3384], ["H", "4a", 0.1254, 0.9084, 0.1895], ["H", "4a", 0.1412, 0.1394, 0.7434], ["H", "4a", 0.1838, 0.6963, 0.475], ["H", "4a", 0.249, 0.9436, 0.0363], ["H", "4a", 0.244, 0.8352, 0.62], ["P", "4a", 0.1739, 0.5971, 0.927], ["O", "4a", 0.0964, 0.0791, 0.8288], ["O", "4a", 0.1318, 0.6951, 0.7568], ["O", "4a", 0.2044, 0.169, 0.4939], ["O", "4a", 0.2159, 0.455, 0.8251], ["S", "4a", 0.0622, 0.5715, 0.1281]], "relaxed_in": "r²SCAN+rVV10", "before_relaxation": {"source": "a measured one from the Crystallography Open Database", "space_group": "Pna2_1", "cell": {"a": 11.571, "b": 9.724, "c": 7.112}, "sites": [["C", "4a", 0.0792, 0.1483, 0], ["C", "4a", 0.1224, 0.1837, 0.337], ["C", "4a", 0.1702, 0.1327, 0.1525], ["C", "4a", 0.1994, 0.9798, 0.1772], ["C", "4a", 0.2204, 0.7118, 0.6099], ["H", "4a", 0.0055, 0.1173, 0.0493], ["H", "4a", 0.0527, 0.1329, 0.3674], ["H", "4a", 0.0716, 0.245, 0.9692], ["H", "4a", 0.1019, 0.2801, 0.3251], ["H", "4a", 0.1299, 0.9289, 0.2081], ["H", "4a", 0.1541, 0.1153, 0.7772], ["H", "4a", 0.1885, 0.6806, 0.4912], ["H", "4a", 0.2302, 0.9434, 0.0605], ["H", "4a", 0.2383, 0.8089, 0.5981], ["P", "4a", 0.1762, 0.5992, 0.9269], ["O", "4a", 0.103, 0.0757, 0.836], ["O", "4a", 0.135, 0.6924, 0.7589], ["O", "4a", 0.2054, 0.1676, 0.4879], ["O", "4a", 0.2147, 0.463, 0.8285], ["S", "4a", 0.0678, 0.5758, 0.1244]]}}, "notes_on_the_results": {"notes": ["DFT reaches this structure both by itself and after a learned potential has taken the relaxation's first steps. No distortion of lower symmetry was looked for, except any that an order of spins or orbitals brings, so the crystal may be unstable against one.", "Its volume ends 7% smaller than in the measured structure from which it began. The calculation leaves out thermal and zero-point expansion.", "The strongest bonds, judged by their lengths, form separate C₅H₉PO₄S groups, and the shortest contact between those is H–O at 1.91 Å. Between atoms other than H it is O–O at 2.78 Å.", "The formation energy is relative to graphite, H₂ molecules, black P (measured enthalpies usually start from red P or else from white P, which lies higher), O₂ molecules and orthorhombic S₈.", "No moments survive from a start with parallel spins.", "The band gap is indirect, from Γ to a point near k = (0, 0, 0.25). At their nearest, the two edges' k-points lie 0.23 Å⁻¹ apart. The least direct gap lies at a point near k = (0, 0, 0.25). Here k is in the reciprocal axes of the conventional cell."]}, "run_times": {"relaxation_and_ground_state": ["The learned potential PET-MAD, first guess at the structure, which DFT may not use (80 atoms): 26 s on 4 vCPUs (Intel Xeon).", "r²SCAN+rVV10 single point, 2 runs (80 atoms, 12 k-points, spin-polarised): 13 to 19 s each on 16 vCPUs (AMD EPYC).", "r²SCAN+rVV10 relaxation, 4 runs (80 atoms): from 31 s (48 k-points, 2 steps) to 59 s (12 k-points, 8 steps) on 16 vCPUs, summing to 2.7 min.", "r²SCAN+rVV10 single point with band energies, 2 runs (80 atoms, 18 k-points): 31 s (bands at 24 k-points) and 47 s (bands at 41 k-points) on 16 vCPUs (AMD EPYC).", "Together these used 74 vCPU-minutes."]}}